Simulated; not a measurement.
{"material": "amorphous Hf₀.₈Ti₀.₂O₁.₄₅N₀.₃₆ on 3C-SiC", "family": "amorphous insulators on silicon, germanium and other cubic channels", "design": {"channel": "3C-SiC", "host": "Hf", "guest": "Ti", "share": 0.2, "nitrogen": 0.2}, "what": "one cell of amorphous Hf₀.₈Ti₀.₂O₁.₄₅N₀.₃₆", "formula": "Hf28Ti7N12O52", "method": "Quenched from the melt with the learned potential PET-MAD, which also gave the vibrations, and relaxed with its cell in r²SCAN (our DFT code). The gap with vibrations is from one snapshot, so its difference from the gap at rest is noisy. A gap is at Γ. It passes over one filled level for every 20 anions, and up to as many empty ones that are spread over fewer than ten atoms. The optical permittivity is from r²SCAN in VASP.", "check_against_measurements": {"summary": "This method failed its check, against internal photoemission from one group on 12 channels and photoemission from seven groups on silicon. Between channels, a change in the insulator's conduction edge over the channel's valence edge was 0.68 eV off (root mean square), where 0.5 was allowed and predicting no change gives 0.70. A change of insulator was 0.69 eV off for electrons, against 0.64, and 0.87 for holes, against 0.92. Without silica, both were about twice as far off as predicting no change. Against internal photoemission, the conduction edges of insulators other than silica lay 0.5 eV too low on silicon, on average, and 0.5 eV too high on germanium. Barriers for holes were 0.7 eV too high on average, and Al₂O₃'s and HfO₂'s on silicon 0.9 to 2.3 eV too high. Nine of the alloy channels weren't compared, SiGe among them. The channel's gap, which the barrier for electrons subtracts, is unchecked, as are the density, the permittivity and the bonds.", "properties": {}}, "caveats": ["By our own rule, a cell is partly crystallised if its cations' strongest Bragg peak is over half a perfect crystal's. Glassy ones have 0.15 to 0.4 of it, and some lie between.", "The hybrid's gaps of these glasses can miss those of real films by about 2 eV either way. Silica's is 9.9 eV against a measured 8.9 (Afanas'ev and Stesmans, 2000)."], "quench_ps": 13.8, "partly_crystallised": false, "density_g_cm3": 8.28, "optical_permittivity_zz": 4.843, "gap_ev": {"r2scan": 3.315, "hse06": 4.355, "dielectric_dependent_pbe0": 4.692, "dielectric_dependent_pbe0_with_vibrations": 4.462}, "cations": {"Hf": {"anions_around": 6.214, "median_bond_angstrom": 2.111}, "Ti": {"anions_around": 5.429, "median_bond_angstrom": 1.957}}, "largest_force_left_ev_angstrom": 0.056, "structure_from_learned_potential": {"lattice_angstrom": [[10.808, 0.0, 0.0], [0.0, 10.808, 0.0], [0.0, 0.0, 10.808]], "sites_fractional": [["Hf", 0.0206, 0.2501, 0.1327], ["O", 0.1372, 0.0997, 0.0683], ["N", 0.7077, 0.0515, 0.7784], ["O", 0.1863, 0.0599, 0.3529], ["Hf", 0.3218, 0.939, 0.3788], ["Hf", 0.8471, 0.3674, 0.5767], ["Ti", 0.8807, 0.0257, 0.3936], ["Hf", 0.5364, 0.3048, 0.018], ["O", 0.8147, 0.6987, 0.387], ["N", 0.9437, 0.5522, 0.5888], ["O", 0.7569, 0.4754, 0.7141], ["Hf", 0.5187, 0.5627, 0.1819], ["N", 0.1583, 0.839, 0.8788], ["O", 0.672, 0.2815, 0.6196], ["N", 0.9721, 0.0481, 0.8192], ["Hf", 0.5329, 0.7549, 0.7045], ["Hf", 0.1618, 0.7097, 0.7386], ["N", 0.0276, 0.6062, 0.8504], ["Hf", 0.9686, 0.7481, 0.4908], ["Ti", 0.6353, 0.4773, 0.8418], ["O", 0.1762, 0.7841, 0.1142], ["O", 0.459, 0.9356, 0.7497], ["O", 0.6633, 0.1809, 0.1443], ["O", 0.7451, 0.5918, 0.9125], ["Ti", 0.0844, 0.5091, 0.5064], ["Hf", 0.1606, 0.2114, 0.4428], ["O", 0.5264, 0.366, 0.2125], ["O", 0.8734, 0.6808, 0.1218], ["Hf", 0.0195, 0.7301, 0.0105], ["Hf", 0.1025, 0.2318, 0.7837], ["Hf", 0.3356, 0.7629, 0.9713], ["O", 0.3391, 0.3102, 0.0537], ["O", 0.896, 0.3755, 0.1988], ["O", 0.3878, 0.9418, 0.0142], ["Hf", 0.3462, 0.0769, 0.6789], ["Hf", 0.869, 0.5633, 0.2633], ["O", 0.0588, 0.3182, 0.9639], ["Hf", 0.344, 0.316, 0.2443], ["O", 0.7006, 0.504, 0.2178], ["N", 0.5379, 0.7765, 0.913], ["Hf", 0.2109, 0.6371, 0.2196], ["N", 0.756, 0.9647, 0.2861], ["O", 0.972, 0.7875, 0.6744], ["O", 0.4837, 0.1435, 0.9346], ["O", 0.6088, 0.2104, 0.3864], ["Ti", 0.1412, 0.4877, 0.9132], ["Hf", 0.8193, 0.1876, 0.8598], ["O", 0.3649, 0.6462, 0.1089], ["O", 0.7849, 0.4187, 0.413], ["N", 0.4034, 0.1312, 0.2104], ["O", 0.9224, 0.2789, 0.7359], ["O", 0.0301, 0.3439, 0.4899], ["Hf", 0.5554, 0.972, 0.908], ["O", 0.0505, 0.5936, 0.3457], ["O", 0.2947, 0.7538, 0.3531], ["Hf", 0.7188, 0.3242, 0.2657], ["Hf", 0.4991, 0.2965, 0.5337], ["O", 0.9989, 0.9068, 0.4111], ["O", 0.2456, 0.4908, 0.5623], ["O", 0.9354, 0.1189, 0.2544], ["O", 0.3508, 0.5167, 0.3023], ["N", 0.5108, 0.9469, 0.3553], ["O", 0.721, 0.7601, 0.7016], ["O", 0.557, 0.5023, 0.0173], ["O", 0.2338, 0.0994, 0.8497], ["O", 0.3375, 0.2663, 0.427], ["Hf", 0.3605, 0.462, 0.7325], ["O", 0.3828, 0.2699, 0.6718], ["Hf", 0.364, 0.629, 0.4884], ["Hf", 0.3201, 0.1146, 0.0364], ["O", 0.1688, 0.1563, 0.6198], ["Hf", 0.8576, 0.6295, 0.7574], ["N", 0.2756, 0.6024, 0.865], ["Hf", 0.8477, 0.9141, 0.7466], ["O", 0.9653, 0.9207, 0.0619], ["O", 0.3475, 0.7036, 0.6587], ["O", 0.8618, 0.7915, 0.8927], ["Hf", 0.6466, 0.8107, 0.3547], ["O", 0.5291, 0.5786, 0.7537], ["O", 0.8774, 0.1559, 0.0322], ["Ti", 0.5605, 0.0858, 0.2697], ["O", 0.7045, 0.9389, 0.0281], ["O", 0.844, 0.1674, 0.4949], ["O", 0.5331, 0.7264, 0.4994], ["N", 0.6107, 0.7282, 0.1934], ["O", 0.4853, 0.3773, 0.8478], ["O", 0.3016, 0.9511, 0.5547], ["N", 0.188, 0.3914, 0.7775], ["Hf", 0.6971, 0.7429, 0.0195], ["O", 0.7936, 0.9411, 0.5521], ["O", 0.5054, 0.101, 0.5764], ["Hf", 0.6873, 0.0968, 0.5886], ["O", 0.1023, 0.5582, 0.0877], ["O", 0.156, 0.3023, 0.2583], ["Ti", 0.8345, 0.0148, 0.1294], ["O", 0.7018, 0.3194, 0.92], ["O", 0.1426, 0.6938, 0.54], ["Ti", 0.0829, 0.9901, 0.9352], ["O", 0.47, 0.4767, 0.546]]}, "structure_after_r2scan": {"lattice_angstrom": [[10.435, 0.145, 0.127], [0.145, 11.03, -0.259], [0.127, -0.259, 11.044]], "sites_fractional": [["Hf", 0.02, 0.2544, 0.1268], ["O", 0.1377, 0.106, 0.0636], ["N", 0.7143, 0.0432, 0.7753], ["O", 0.1467, 0.0631, 0.3717], ["Hf", 0.3018, 0.9398, 0.3733], ["Hf", 0.8458, 0.3676, 0.5875], ["Ti", 0.9191, 0.0194, 0.3639], ["Hf", 0.5324, 0.3204, 0.0237], ["O", 0.8132, 0.7019, 0.3723], ["N", 0.9235, 0.5581, 0.5786], ["O", 0.7645, 0.4668, 0.7301], ["Hf", 0.5199, 0.5742, 0.2081], ["N", 0.1608, 0.8366, 0.8777], ["O", 0.692, 0.2543, 0.6368], ["N", 0.9815, 0.0493, 0.8157], ["Hf", 0.5297, 0.7462, 0.729], ["Hf", 0.1662, 0.7044, 0.7346], ["N", 0.0298, 0.6085, 0.8481], ["Hf", 0.9474, 0.76, 0.4938], ["Ti", 0.636, 0.4794, 0.8595], ["O", 0.1739, 0.7873, 0.1126], ["O", 0.4657, 0.9375, 0.743], ["O", 0.6759, 0.1709, 0.1573], ["O", 0.7437, 0.6003, 0.913], ["Ti", 0.0747, 0.5196, 0.5024], ["Hf", 0.1576, 0.2197, 0.4553], ["O", 0.5284, 0.3708, 0.2184], ["O", 0.8627, 0.7011, 0.1139], ["Hf", 0.0152, 0.742, 0.0052], ["Hf", 0.1131, 0.2337, 0.7948], ["Hf", 0.3317, 0.7605, 0.981], ["O", 0.3372, 0.3095, 0.0705], ["O", 0.895, 0.3782, 0.2141], ["O", 0.3818, 0.9454, 0.0093], ["Hf", 0.3597, 0.0817, 0.6711], ["Hf", 0.8832, 0.5757, 0.2363], ["O", 0.0627, 0.3308, 0.9703], ["Hf", 0.3392, 0.3179, 0.2581], ["O", 0.7058, 0.5128, 0.2493], ["N", 0.5311, 0.7798, 0.9098], ["Hf", 0.2017, 0.6473, 0.2221], ["N", 0.765, 0.9656, 0.281], ["O", 0.9805, 0.7744, 0.682], ["O", 0.4992, 0.1473, 0.95], ["O", 0.6026, 0.2016, 0.3796], ["Ti", 0.1455, 0.4957, 0.9154], ["Hf", 0.8181, 0.1881, 0.8512], ["O", 0.3619, 0.6389, 0.1141], ["O", 0.7229, 0.3836, 0.4521], ["N", 0.3935, 0.1275, 0.2182], ["O", 0.9308, 0.2737, 0.7338], ["O", 0.0228, 0.3509, 0.4936], ["Hf", 0.5537, 0.9773, 0.9007], ["O", 0.0458, 0.5867, 0.3419], ["O", 0.2791, 0.7592, 0.3534], ["Hf", 0.715, 0.3303, 0.2791], ["Hf", 0.5266, 0.2951, 0.5319], ["O", 0.0102, 0.8738, 0.379], ["O", 0.2307, 0.5009, 0.585], ["O", 0.936, 0.121, 0.2339], ["O", 0.3262, 0.5149, 0.3069], ["N", 0.5002, 0.9407, 0.3505], ["O", 0.7167, 0.7527, 0.6945], ["O", 0.5717, 0.5033, 0.0372], ["O", 0.2522, 0.1082, 0.8469], ["O", 0.3407, 0.2684, 0.4345], ["Hf", 0.3682, 0.455, 0.7285], ["O", 0.4075, 0.271, 0.6735], ["Hf", 0.3541, 0.6195, 0.4802], ["Hf", 0.3258, 0.1184, 0.0412], ["O", 0.1807, 0.1713, 0.6263], ["Hf", 0.8558, 0.6294, 0.7569], ["N", 0.2837, 0.6089, 0.8628], ["Hf", 0.8649, 0.9122, 0.7543], ["O", 0.9655, 0.9304, 0.0462], ["O", 0.3599, 0.7133, 0.6411], ["O", 0.8569, 0.7929, 0.8887], ["Hf", 0.6416, 0.8043, 0.3337], ["O", 0.5331, 0.5681, 0.7551], ["O", 0.8785, 0.167, 0.0204], ["Ti", 0.5538, 0.078, 0.2708], ["O", 0.6934, 0.9461, 0.0257], ["O", 0.8659, 0.1365, 0.4831], ["O", 0.5216, 0.6669, 0.3937], ["N", 0.6027, 0.7359, 0.1742], ["O", 0.4761, 0.3882, 0.8672], ["O", 0.3024, 0.9638, 0.5449], ["N", 0.1965, 0.3917, 0.79], ["Hf", 0.6946, 0.7546, 0.0157], ["O", 0.8288, 0.9165, 0.5622], ["O", 0.524, 0.095, 0.5675], ["Hf", 0.7095, 0.0763, 0.5858], ["O", 0.075, 0.5733, 0.0963], ["O", 0.1504, 0.2938, 0.2667], ["Ti", 0.811, 0.0395, 0.1297], ["O", 0.7014, 0.3228, 0.9199], ["O", 0.136, 0.6901, 0.5327], ["Ti", 0.0851, 0.9906, 0.9361], ["O", 0.4641, 0.4698, 0.5466]]}, "run_times": ["r²SCAN and HSE06 on the channel's crystal in our DFT code (8 atoms): 9 s on 16 vCPUs (AMD EPYC).", "melt, quench and vibrations of the glass with PET-MAD, 6 runs (99 atoms): 696 to 803 s each on 4 vCPUs (Intel Xeon).", "r²SCAN relaxation of the glass in our DFT code, 6 runs (99 atoms): 232 to 465 s each on 16 vCPUs (AMD EPYC, Intel Xeon).", "levels of the glass in our DFT code, once with HSE06 and twice with dielectric-dependent PBE0, 6 runs (99 atoms): 440 to 989 s each on 16 vCPUs (AMD EPYC, Intel Xeon).", "melt and quench of the insulator on the channel with PET-MAD, 10 runs (233 atoms): 725 to 1,507 s each on 16 vCPUs (AMD EPYC, Intel Xeon).", "r²SCAN relaxation of the stack in our DFT code, 10 runs (233 atoms): 104 to 353 s each on 16 vCPUs (AMD EPYC, Intel Xeon)."]}